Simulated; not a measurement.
{"formula": "Ca3B2N4", "space_group": "Pnnm", "property": "relaxed structure and formation energy", "method": {"name": "r²SCAN", "program": "dft", "known_error": "On compounds other than oxides and halides in our tests, it missed measured formation enthalpies by 0.06 eV per atom and volumes by 1.6% on average. Its competing phases and elements may have used any of our builds. Put on one zero, their energies agreed within 0.13 meV per atom in nine of ten, but about one magnetic run in fifty ended in another state."}, "notes": ["A learned potential took the relaxation's first steps, and DFT finished it. No distortion of lower symmetry was looked for, except any that an order of spins or orbitals brings, so the crystal may be unstable against one.", "The hull is built from a list of measured and predicted phases of these elements, in the same method. Most of those were relaxed by a learned potential and then loosely by DFT, which in a few left the potential's cell as it was.", "A label such as Ca1 counts that element's sites, in the structure's order.", "The formation energy is relative to fcc Ca, α-rhombohedral B and N₂ molecules.", "The relaxed crystal is itself among the listed phases, one from the Materials Project.", "The gap in r²SCAN is typically 20 to 30% too narrow, by our tests."], "caution": "Some of these results are doubtful; see the notes after them.", "structure": {"cell": {"a": 7.354, "b": 10.429, "c": 10.191}, "sites": [["Ca", "2a", 0, 0, 0], ["Ca", "2b", 0, 0, 0.5], ["Ca", "2c", 0, 0.5, 0], ["Ca", "4g", 0.2471, 0.2416, 0], ["Ca", "8h", 0.0096, 0.7394, 0.2536], ["B", "4g", 0.259, 0.7399, 0], ["B", "8h", 0.238, 0.0043, 0.2553], ["N", "4g", 0.0773, 0.7457, 0], ["N", "4g", 0.4392, 0.728, 0], ["N", "8h", 0.2067, 0.1031, 0.1762], ["N", "8h", 0.2337, 0.4082, 0.1602]], "relaxed_in": "r²SCAN", "before_relaxation": {"source": "a calculated one from the Alexandria database", "space_group": "Pnnm", "cell": {"a": 7.404, "b": 10.495, "c": 10.261}, "sites": [["Ca", "2a", 0, 0, 0], ["Ca", "2b", 0, 0, 0.5], ["Ca", "2c", 0, 0.5, 0], ["Ca", "4g", 0.2472, 0.2421, 0], ["Ca", "8h", 0.0083, 0.7393, 0.2534], ["B", "4g", 0.2592, 0.7393, 0], ["B", "8h", 0.2379, 0.0049, 0.2553], ["N", "4g", 0.0776, 0.7455, 0], ["N", "4g", 0.4393, 0.7277, 0], ["N", "8h", 0.2066, 0.1033, 0.1759], ["N", "8h", 0.2331, 0.4087, 0.1604]]}}, "values": {"formation_energy_eV_per_atom": -1.358, "energy_above_hull_meV_per_atom": 0, "cohesive_energy_eV_per_atom": 5.56, "band_gap_eV": 2.91, "density_g_per_cm3": 2.52, "volume_Å3_per_atom": 14.47, "magnetic_order": "none", "dimensions_of_bonding": 3, "is_polar": false, "nearest_neighbours_Å": {"B–N": 1.33, "Ca–N": 2.32}, "neighbours": {"Ca1": "6 N (4 at 2.59 and 2 at 2.71 Å) [CaN₆ octahedron, angles 74 to 106°]", "Ca2": "6 N (2 at 2.42 and 4 at 2.72 Å, the nearest two 180° apart) [CaN₆ octahedron, uneven bonds, angles 74 to 106°]", "Ca3 and Ca5": "6 N at 2.42 to 2.73 Å [CaN₆ octahedron, uneven bonds, angles 73 to 109°]", "Ca4": "6 N (2 at 2.32, 1 at 2.33 and 3 at 2.39 Å) [CaN₆ octahedron, angles 85 to 102°]", "B1 and B2": "2 N at 1.33 to 1.34 Å (177° apart)", "N1 and N4": "1 B at 1.34 Å and 5 Ca at 2.39 to 2.73 Å", "N2 and N3": "1 B at 1.33 Å and 4 Ca at 2.32 to 2.62 Å"}, "shortest_distances_of_other_pairs_Å": {"Ca–B": 3.05, "Ca–Ca": 3.08}, "lowest_mixture_of_other_formulas": [{"formula": "Ca3BN3", "space_group": "P4/mmm", "share_of_atoms": 0.778, "formation_energy_eV_per_atom": -1.268, "structure_is_from": "the Materials Project"}, {"formula": "BN", "space_group": "P6_3/mmc", "share_of_atoms": 0.222, "formation_energy_eV_per_atom": -1.379, "structure_is_from": "the Materials Project"}], "energy_above_that_mixture_meV_per_atom": -65}, "measured": ["Measured on Ca3B2N4 (β, cubic, Im-3m): density 2.511 g/cm³ (calculated from X-ray cell).", "Measured on Ca3B2N4 (phase not stated): formation enthalpy -1062.1 kJ/mol (298 K, oxide melt solution calorimetry)."], "notes_on_the_results": {"notes": ["Through its 6 N, each Ca shares faces with 2 to 7 Ca, edges with 0 to 6 Ca, and corners with 0 to 6 Ca (Ca–N–Ca 152 to 160°). That count leaves out B.", "Another structure of this formula, one from the Materials Project in space group Cmce, lies 3 meV per atom below the crystal, which counts as a tie, and has nearly the same volume.", "No moments survive from a start with parallel spins.", "Whether the band gap is direct is left open, since the calculated cell is nearly 2 copies of a smaller one, whose bands it folds together."]}, "run_times": {"relaxation_and_ground_state": ["The learned potential PET-MAD, first guess at the structure, which DFT may not use (54 atoms): 14 s on 4 vCPUs (AMD EPYC).", "r²SCAN single point, 2 runs (54 atoms): 19 s (54 k-points) and 20 s (3×3×3 k-mesh, spin-polarised) on 16 vCPUs (AMD EPYC).", "r²SCAN relaxation (54 atoms, 3×3×3 k-mesh, 5 steps): 18 s on 16 vCPUs (AMD EPYC).", "r²SCAN single point with band energies, 2 runs (54 atoms, 3×3×3 k-mesh): 8 s (bands at 4 k-points) and 39 s (bands at 47 k-points) on 16 vCPUs (AMD EPYC).", "Together these used 29 vCPU-minutes."]}}